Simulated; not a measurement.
{"formula": "CaMnIrGe2", "space_group": "I-4m2", "property": "surface energy and work function", "of": {"face": "(1 0 1)", "terminations": ["half a plane of Ca, with Mn at 0.95 Å beneath it as cut", "half a plane of Ca, with Ir at 0.95 Å beneath it as cut"]}, "method": {"name": "r²SCAN on a slab", "program": "dft", "known_error": "In our r²SCAN tests on four faces of Fe and Ni, work functions were 0.25 to 1.0 eV too low, and Fe's mean surface energy matched measurement; other magnets' are untested."}, "notes": ["The slab was started in the crystal's magnetic order, and no other was tried at the face.", "The surface stress is rough: in our test on one face of a metal, it went from 0.8 to 1.9 N/m with the mesh and the thickness.", "The moments are sizes, for each element's outermost atoms, however deep those lie. Each is within a sphere whose radius is about 0.4 of its atom's shortest bond, so a change in that bond at the face changes the value by that alone.", "The cut leaves half of one plane on each side, and a face that ends in a whole plane can have very different values.", "The cut breaks 17.0 Ca–Ge (3.13 to 3.14 Å), 8.5 Ca–Ir (3.38 to 3.41 Å), 8.5 Ca–Mn (3.39 to 3.41 Å), 8.5 Mn–Ir (2.86 Å), 4.2 Ir–Ge (2.49 Å) and 4.2 Mn–Ge (2.50 Å) bonds per nm², for the two new faces together.", "The slab's two sides differ, so its energy and stress are their means, and any pair of numbers is in the order of the terminations.", "The slab is bare and stoichiometric. A learned potential (PET-OMat) chose its cut and starting positions, from which r²SCAN relaxed it, with its middle held. A reconstruction may have been missed, and no other thickness was tried.", "The values leave out spin–orbit coupling.", "The remaining notes are on the crystal's structure and ground state.", "A non-collinear magnetic order, of which none was calculated, may be lower.", "r²SCAN can give a metal moments that are too large, or that the real one lacks, and can choose the wrong order."], "caution": "The crystal's structure or ground state is in some doubt; see the notes after the results.", "structure": {"cell": {"a": 4.05, "c": 10.919}, "sites": [["Ca", "2a", 0, 0, 0], ["Mn", "2c", 0, 0.5, 0.25], ["Ir", "2d", 0, 0.5, 0.75], ["Ge", "4e", 0, 0, 0.3821]], "relaxed_in": "r²SCAN", "starting_structure": "a calculated one from the Alexandria database", "slab": {"atoms": 40, "thickness_A": 15.2, "surface_cell": {"a": 6.16, "b": 8.11, "gamma": 70.8}}}, "values": {"mean_surface_energy_J_per_m2": 1.34, "work_function_eV": [2.52, 3.08], "mean_tensile_surface_stress_averaged_over_directions_N_per_m": 0.0, "outer_atoms_move_out_from_slab_middle_A": [{"Ca": -0.3}, {"Ca": -0.19}], "moment_within_spheres_of_topmost_atoms_μB": [{"Mn": 3.63}, {"Mn": 3.46}], "their_moment_within_spheres_in_the_crystal_μB": [{"Mn": 3.44}, {"Mn": 3.44}]}, "ground_state": {"method": "r²SCAN", "program": "dft", "energy_above_hull_meV_per_atom": 3, "magnetic_order": "antiferromagnetic"}, "notes_on_the_results": {"notes": ["Another cut of this face gives 1.28 J/m², as the mean of its two sides.", "The remaining notes are on the crystal's structure and ground state.", "In its magnetic order, a distortion shifts atoms by up to 0.02 Å, which is averaged out in the structure that is given."]}, "run_times": {"this_property": ["The learned potential PET-OMat, first guess at the structure, which DFT may not use (10 atoms): 7 s on 4 vCPUs (AMD EPYC).", "The learned potential PET-OMat, screening and relaxations of candidate slabs, 4 runs: from 45 s (at most 96 atoms, 1 face) to 1.7 min (at most 96 atoms, 12 faces) on 16 vCPUs, summing to 4.8 min.", "r²SCAN relaxation in a fixed cell, 6 runs (spin-polarised, cell with vacuum): from 57 s (20 atoms, 45 k-points, 4 steps) to 9.4 min (40 atoms, 30 k-points, 5 steps) on 16 vCPUs, summing to 23 min.", "r²SCAN single point, 12 runs (spin-polarised): from 94 s (10 atoms, 1,176 k-points) to 6.4 min (20 atoms, 567 k-points) on 16 vCPUs, summing to 39 min.", "Together these used 18 vCPU-hours.", "These runs were for 6 cuts of its faces together."]}}